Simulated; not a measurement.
{"formula": "Cs3Sc2Cl9", "space_group": "R-3c", "property": "lattice thermal conductivity", "of": {"temperature_K": 300}, "method": {"name": "the phonons' Boltzmann equation with three-phonon, four-phonon and isotope scattering, and wave-like tunnelling between branches, on forces from r²SCAN+rVV10", "program": "The DFT code, phono3py 4.13 and FourPhonon 1.3, with our own scripts for the force constants", "known_error": "In our test of r²SCAN near 300 K on 7 crystals with such strongly damped phonons, it was typically a factor of 1.4 from the measured value, and mostly too low."}, "notes": ["The conductivity is a mean over directions, for the perfect lattice as it is at 0 K, whether or not that survives to this temperature.", "The force constants were fitted to the forces in 50 randomly displaced supercells, with Born charges found by perturbation theory with r²SCAN.", "The strongest bonds set the cubic forces' share, which says little of a loosely held atom.", "The carriers' medians are weighted by the heat that each mode carries, and that of the free path needn't be the product of the other two. These medians follow whichever modes still carry the heat, so more scattering can raise them.", "Branches are counted from the lowest at each wavevector.", "The phonons' mesh has 225 wavevectors, and a listed mode's share of the heat is that of all its equivalent wavevectors together. The modes nearest Γ also stand for the longer waves that the mesh misses, so their shares, and those of the lowest frequencies, depend on the mesh. The four-phonon rates are sampled at random, so the lifetime and share of a mode that is scattered mostly that way can be far off.", "Tunnelling between branches is in the conductivity, and is left out of the shares of the heat and of the medians.", "An element's sites are numbered in the order in which the structure lists them.", "Wavevectors q are in the reciprocal axes of the conventional cell.", "The remaining notes are on the crystal's structure and ground state.", "The gap of a halide in r²SCAN+rVV10 is typically 25 to 35% too narrow, by our tests."], "caution": "Some of these results are doubtful; see the notes after them.", "values": {"conductivity_W_per_m_K": 0.61, "conductivity_by_axis_W_per_m_K": {"a": 0.6, "b": 0.6, "c": 0.65}, "isotopically_pure_conductivity_W_per_m_K": 0.62, "conductivity_in_100_nm_grains_W_per_m_K": 0.54, "conductivity_by_axis_within_one_100_nm_grain_W_per_m_K": {"a": 0.51, "b": 0.51, "c": 0.6}, "frequency_below_which_heat_is_carried_in_100_nm_grains_cm-1": {"50%": 34, "90%": 250}, "percent_of_heat_by_the_lowest_three_branches_in_100_nm_grains": 61, "lattice_thermal_diffusivity_mm2_per_s": 0.46, "isochoric_heat_capacity_MJ_per_m3_K": 1.34, "heat_carriers": {"median_free_path_nm": 9.5, "median_speed_km_per_s": 1.7, "median_lifetime_ps": 5.3, "percent_of_heat_capacity_that_carries_half_the_heat": 0.94}, "frequency_below_which_heat_is_carried_cm-1": {"50%": 29, "90%": 147}, "percent_of_heat_by_frequency_cm-1": {"0 to 50": 76, "50 to 100": 9, "100 to 150": 5, "150 to 200": 0, "200 to 250": 1, "250 to 300": 1, "300 to 350": 3, "over 350": 5}, "percent_of_heat_by_branch": {"1": 17, "2": 22, "3": 27, "4": 4, "5": 2, "6": 1, "7 to 84": 27}, "modes_that_carry_the_most_heat": [{"branch": 3, "at": "q = (1/5, 0, 0)", "equivalent_wavevectors": 6, "frequency_cm-1": 20, "speed_km_per_s": 3.2, "lifetime_ps": 18, "percent_of_heat": 9.1}, {"branch": 2, "at": "q = (1/5, 0, 0)", "equivalent_wavevectors": 6, "frequency_cm-1": 11, "speed_km_per_s": 1.9, "lifetime_ps": 31, "percent_of_heat": 5.3}, {"branch": 3, "at": "q = (1/5, 0, 1/3)", "equivalent_wavevectors": 6, "frequency_cm-1": 26, "speed_km_per_s": 2.8, "lifetime_ps": 8.4, "percent_of_heat": 2.9}, {"branch": 3, "at": "q = (0, 1/5, 1/3)", "equivalent_wavevectors": 6, "frequency_cm-1": 26, "speed_km_per_s": 2.8, "lifetime_ps": 8.3, "percent_of_heat": 2.8}, {"branch": 3, "at": "q = (1/5, 1/5, 1/3)", "equivalent_wavevectors": 12, "frequency_cm-1": 37, "speed_km_per_s": 2.6, "lifetime_ps": 5.3, "percent_of_heat": 2.7}, {"branch": 1, "at": "q = (1/5, 0, 0)", "equivalent_wavevectors": 6, "frequency_cm-1": 10, "speed_km_per_s": 1.6, "lifetime_ps": 21, "percent_of_heat": 2.5}, {"branch": 3, "at": "q = (1/5, 1/5, 0)", "equivalent_wavevectors": 6, "frequency_cm-1": 34, "speed_km_per_s": 3.0, "lifetime_ps": 6.7, "percent_of_heat": 2.3}, {"branch": 2, "at": "q = (1/5, 0, 1/3)", "equivalent_wavevectors": 6, "frequency_cm-1": 17, "speed_km_per_s": 1.8, "lifetime_ps": 14, "percent_of_heat": 2.0}], "heat_capacity_weighted_anharmonic_linewidth_percent_of_frequency": 4.8, "cubic_forces_at_classical_thermal_displacements_percent_of_harmonic": 23, "four_phonon_percent_of_heat_carrying_phonons_scattering": 15, "tunnelling_percent_of_conductivity": 22}, "structure": {"cell": {"a": 12.598, "c": 17.848}, "sites": [["Cs", "18e", 0.339, 0, 0.25], ["Sc", "12c", 0, 0, 0.1518], ["Cl", "18e", 0.847, 0, 0.25], ["Cl", "36f", 0.0035, 0.1694, 0.4118]], "relaxed_in": "r²SCAN+rVV10", "starting_structure": "a measured one from the Crystallography Open Database"}, "ground_state": {"method": "r²SCAN+rVV10", "program": "dft", "energy_above_hull_meV_per_atom": 0, "magnetic_order": "none"}, "notes_on_the_results": {"notes": ["The conductivity would be 16% higher without four-phonon scattering, and unchanged in the relaxation-time approximation.", "Our own correction for the longest sound waves, which phono3py's mesh samples poorly, gives 11% of the conductivity.", "The grains' walls are taken to scatter every phonon. The conductivity in grains includes 0.14 W/(m K) of tunnelling, which was calculated again with the walls' scattering added to the modes' widths. The values by axis within one grain include tunnelling.", "Tunnelling isn't calculated again for the mean values without four-phonon scattering and with one isotope of each element, but is held at 0.14 W/(m K).", "By the fitted force constants, the lowest optical mode at Γ is 43 cm⁻¹, moving the atoms mostly along c, with 74% of its kinetic energy on Cs and 18% on Cl (12% on Cl2); and the lowest mode of the waves that double the cell, at q = (1/2, 0, 1/2), is 30 cm⁻¹, moving the atoms mostly along c, with 62% of its kinetic energy on Cs and 29% on Cl (20% on Cl2). Under 40 cm⁻¹ the fit can be off by tens of cm⁻¹, and can hide a weak instability. A mode can be low because its atoms are heavy, so these shares needn't show which atom is held most loosely.", "At 300 K its phonons are strongly damped. Heat then also shifts their frequencies, which is left out, and can change the value by a third or more.", "A separate calculation of its harmonic spectrum, by frozen waves, found no imaginary mode at its own wavevectors."]}, "run_times": {"this_property": ["Drawing of randomly displaced supercells: 4 s on 4 vCPUs (AMD EPYC).", "r²SCAN+rVV10 single point, 54 runs: from 8 s (112 atoms, 1 k-point) to 58 s (140 atoms, 4 k-points) on 16 vCPUs, summing to 19 min.", "r²SCAN DFPT permittivity and Born charges with their ground state (28 atoms, 3×3×3 k-mesh, further k-points of its own for the field's response): 31 s on 16 vCPUs (AMD EPYC).", "phono3py and FourPhonon, phonon Boltzmann transport with three-phonon scattering and randomly sampled four-phonon processes, after a fit of force constants to given forces (28 atoms, 225 three-phonon q-points): 4.1 min on 16 vCPUs (AMD EPYC).", "Together these used 6.3 vCPU-hours."]}}